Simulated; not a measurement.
{"material": "amorphous Si₈₃N₁₇ at 2.444 g/cm³", "family": "covalent amorphous films", "design": {"base": "Si", "second": "N", "second_percent": 17, "third": null, "third_percent": 0, "fourth": null, "fourth_percent": 0, "packing": 99}, "nominal_atomic_percent": {"N": 17.0, "Si": 83.0}, "method": "One cell of this glass, which learned potentials quenched from the melt and DFT then relaxed. One cell's values scatter about the glass's. Springs hindered gas molecules from forming while it was hot, and where there is Si they also hinder any O from bonding to C or H. The density is an input. So fast a quench leaves far more dangling bonds than a real film has, and the composition may really crystallise or unmix. VASP then calculated the cells in r²SCAN+rVV10 at one k-point, without spin. A cell counts as relaxed if no force is over 0.15 eV/Å. A learned potential proposes how the ions follow a strain or a field, and directions in which it slides are pinned. That can leave one cell's modulus a fifth too high. The moduli are Voigt's averages, an upper bound. Neighbours are counted within 0.4 Å of the sum of their covalent radii but not across four-membered rings, and their means are over the atoms other than hydrogen. The mean bond length averages each kind of bond's median, and leaves out bonds to hydrogen. The formation energy is from the elements' crystals and molecules, whose runs had their own cutoff and k-meshes, with no correction. The electrons' responses are plain r²SCAN's. The spectrum is of independent electrons on a finer mesh, with the empty bands raised by HSE06's shift. The index is at 633 nm, from ε∞ in a finite field, with that spectrum's dispersion. A defect's absorption can pull a cell's index below √ε∞.", "check_against_measurements": {"summary": "Against measurements on deposited films, at their measured densities, this method's mean error, and its root-mean-square error in a change, were: Young's modulus 15% high and 31% (9 cases, and 4 with no value); index 31% high and 76% (10 cases, and 7 with no value); dielectric constant κ 4% low and 23% (13 cases, and 1 with no value). Over amorphous materials of all sorts, they were 1% high and 2% for 50 bond lengths, and 1% high and 13% for 53 coordination numbers. The index did no better than predicting no change. No formation energy or thermal conductivity was compared.", "properties": {"Young's modulus": {"bar": "missed, with an error in a change of 31%, against a bar of 22% and 143% for predicting no change", "least_change_taken_as_resolved": "37%"}, "dielectric constant κ": {"bar": "missed, with an error in a change of 23%, against a bar of 15% and 40% for predicting no change", "least_change_taken_as_resolved": "27%"}, "mean bond length": {"bar": "missed, with an error in a change of 2.7% among films, against a bar of 2% and 22% for predicting no change", "least_change_taken_as_resolved": "4%"}, "mean coordination number": {"bar": "missed, with an error in a change of 13% (15% among films), against a bar of 10% and 69% for predicting no change", "least_change_taken_as_resolved": "17%"}}, "failed": {"refractive index": "an error in a change of 76%, against a bar of 3.5% and 18% for predicting no change"}}, "atoms_in_the_cell": {"N": 16, "Si": 81}, "density_g_per_cm3": 2.444, "youngs_modulus_gpa": 133.98, "mean_coordination": 3.835, "mean_bond_length_angstrom": 2.213, "formation_energy_ev_per_atom": -0.042, "pressure_gpa": -0.606, "bulk_modulus_gpa": 89.726, "shear_modulus_gpa": 53.544, "hse06_gap_between_levels_at_gamma_ev": 0.358, "failures": ["It gave no response to a field. Its ε∞ was very uneven or far too large, as a level in the gap can make it, and is left out."], "structure_from_the_learned_potential": {"cubic_cell_side_angstrom": 11.93, "positions_angstrom": {"N": [[6.33, 6.689, 4.128], [9.533, 1.255, 9.585], [2.609, 10.244, 1.723], [5.349, 6.524, 6.93], [1.353, 9.569, 11.141], [2.243, 8.91, 4.231], [5.301, 4.302, 5.237], [3.749, 6.675, 4.71], [5.705, 6.672, 9.713], [4.802, 8.977, 5.723], [11.456, 11.528, 10.555], [4.656, 8.58, 2.766], [8.944, 10.372, 9.827], [11.272, 8.988, 9.189], [9.163, 0.007, 0.22], [9.421, 7.895, 11.002]], "Si": [[0.381, 10.193, 9.823], [9.165, 10.506, 1.282], [6.245, 3.594, 10.701], [11.316, 10.156, 2.137], [0.325, 6.714, 0.753], [11.086, 5.056, 5.239], [2.583, 8.393, 10.573], [9.651, 4.224, 11.402], [11.549, 5.833, 9.304], [9.959, 4.21, 9.033], [5.235, 5.998, 5.276], [5.292, 11.749, 7.765], [0.199, 2.938, 5.589], [2.427, 6.378, 11.754], [9.616, 8.799, 9.523], [10.582, 4.686, 2.984], [1.078, 2.439, 10.035], [10.443, 6.508, 11.254], [7.745, 3.233, 0.491], [6.672, 3.573, 8.437], [4.289, 9.776, 1.445], [2.207, 5.839, 4.576], [2.009, 4.335, 6.36], [0.429, 4.536, 1.508], [4.847, 1.752, 10.868], [0.135, 10.91, 6.267], [4.855, 2.13, 7.71], [11.273, 2.726, 0.49], [8.071, 1.464, 8.631], [5.927, 5.851, 11.259], [3.164, 1.612, 9.306], [8.841, 8.586, 5.768], [6.102, 8.339, 9.131], [1.558, 4.809, 10.165], [0.004, 7.793, 8.076], [5.801, 3.667, 1.792], [1.267, 10.506, 0.676], [3.543, 11.221, 9.189], [4.304, 11.544, 4.185], [2.321, 10.472, 3.465], [9.742, 11.753, 10.515], [11.038, 1.11, 6.715], [6.012, 3.162, 4.083], [0.306, 11.421, 3.945], [4.022, 3.309, 5.952], [5.194, 5.564, 8.392], [8.231, 8.712, 0.078], [4.678, 8.12, 7.22], [8.065, 6.734, 4.431], [2.483, 4.563, 2.55], [7.717, 11.458, 2.842], [5.481, 11.628, 2.172], [3.858, 8.353, 4.344], [11.35, 7.856, 2.543], [7.225, 10.074, 10.365], [7.329, 6.86, 1.044], [0.504, 0.706, 11.596], [2.405, 7.957, 8.193], [5.612, 7.122, 2.567], [6.418, 0.255, 9.779], [11.236, 8.637, 6.013], [4.04, 1.828, 4.254], [2.596, 2.264, 2.51], [7.919, 10.803, 5.187], [2.782, 5.44, 8.316], [8.291, 2.643, 4.685], [8.796, 4.8, 5.588], [10.091, 2.405, 2.883], [8.295, 5.255, 7.799], [0.419, 1.777, 3.523], [8.663, 1.228, 1.377], [0.863, 7.78, 4.406], [8.676, 0.922, 6.304], [4.579, 1.682, 1.246], [9.284, 6.557, 2.449], [4.507, 9.616, 10.852], [1.788, 10.349, 7.948], [8.221, 7.729, 7.938], [5.615, 10.535, 5.768], [4.293, 5.587, 1.279], [10.9, 2.084, 8.824]]}}, "structure_relaxed_by_dft": {"cubic_cell_side_angstrom": 11.93, "positions_angstrom": {"N": [[6.321, 6.71, 4.109], [9.561, 1.23, 9.582], [2.565, 10.306, 1.793], [5.301, 6.511, 6.913], [1.398, 9.579, 11.174], [2.233, 8.92, 4.248], [5.291, 4.306, 5.221], [3.751, 6.691, 4.685], [5.756, 6.678, 9.658], [4.812, 8.997, 5.721], [11.441, 11.499, 10.586], [4.64, 8.616, 2.766], [8.918, 10.318, 9.839], [11.297, 8.953, 9.219], [9.127, 11.922, 0.206], [9.387, 7.859, 10.973]], "Si": [[0.388, 10.17, 9.866], [9.125, 10.481, 1.27], [6.238, 3.608, 10.664], [11.28, 10.156, 2.144], [0.319, 6.762, 0.718], [11.078, 5.12, 5.187], [2.702, 8.439, 10.638], [9.642, 4.205, 11.358], [11.585, 5.809, 9.329], [10.023, 4.171, 8.984], [5.229, 6.005, 5.258], [5.309, 11.745, 7.779], [0.184, 2.991, 5.599], [2.464, 6.392, 11.757], [9.621, 8.778, 9.51], [10.551, 4.679, 2.935], [1.125, 2.409, 10.018], [10.427, 6.498, 11.258], [7.729, 3.236, 0.452], [6.693, 3.561, 8.417], [4.233, 9.844, 1.497], [2.208, 5.869, 4.56], [2.0, 4.379, 6.357], [0.42, 4.583, 1.484], [4.873, 1.723, 10.852], [0.091, 10.882, 6.291], [4.858, 2.125, 7.691], [11.272, 2.744, 0.521], [8.094, 1.483, 8.651], [5.933, 5.874, 11.212], [3.176, 1.568, 9.276], [8.872, 8.561, 5.722], [6.334, 8.259, 8.968], [1.576, 4.784, 10.203], [0.058, 7.77, 8.108], [5.803, 3.677, 1.79], [1.243, 10.527, 0.712], [3.586, 11.184, 9.23], [4.263, 11.566, 4.234], [2.278, 10.502, 3.53], [9.712, 11.704, 10.501], [11.065, 1.117, 6.718], [5.981, 3.151, 4.066], [0.245, 11.43, 3.969], [4.004, 3.329, 5.973], [5.161, 5.569, 8.376], [8.21, 8.701, 0.051], [4.712, 8.143, 7.22], [8.055, 6.728, 4.382], [2.456, 4.588, 2.55], [7.703, 11.454, 2.847], [5.454, 11.671, 2.229], [3.859, 8.38, 4.349], [11.344, 7.847, 2.539], [7.078, 9.983, 10.379], [7.298, 6.867, 1.035], [0.455, 0.706, 11.628], [2.488, 7.978, 8.293], [5.582, 7.147, 2.555], [6.46, 0.231, 9.761], [11.259, 8.567, 6.03], [3.99, 1.839, 4.292], [2.579, 2.281, 2.522], [7.936, 10.801, 5.198], [2.758, 5.459, 8.327], [8.249, 2.613, 4.684], [8.801, 4.779, 5.511], [10.014, 2.423, 2.915], [8.354, 5.187, 7.732], [0.386, 1.79, 3.539], [8.609, 1.209, 1.346], [0.855, 7.785, 4.401], [8.692, 0.927, 6.312], [4.552, 1.694, 1.231], [9.278, 6.555, 2.395], [4.599, 9.707, 11.029], [1.769, 10.41, 7.998], [8.348, 7.641, 7.865], [5.624, 10.563, 5.772], [4.29, 5.57, 1.322], [10.949, 2.041, 8.827]]}}, "run_times": ["melt and quenches on learned NEPs in LAMMPS, and an anneal on PET-MAD-S 1.6, 6 runs (97 to 104 atoms): 4,519 to 6,346 s each on 4 vCPUs (AMD EPYC, Intel Xeon).", "r²SCAN+rVV10 relaxation in VASP, 6 runs (97 to 104 atoms): 559 to 1,216 s each on 16 vCPUs (AMD EPYC).", "r²SCAN response to a field in VASP, 3 runs (97 to 104 atoms): 2,479 to 4,710 s each on 16 vCPUs (AMD EPYC).", "r²SCAN+rVV10 force constants in VASP, 3 runs (97 to 104 atoms): 716 to 1,549 s each on 16 vCPUs (AMD EPYC).", "r²SCAN+rVV10 elastic constants in VASP, 6 runs (97 to 104 atoms): 712 to 1,656 s each on 16 vCPUs (AMD EPYC, Intel Xeon).", "HSE06 levels in VASP, 4 runs (97 to 104 atoms): 109 to 160 s each on 16 vCPUs (AMD EPYC).", "r²SCAN optical spectrum in VASP, 4 runs (97 to 104 atoms): 328 to 920 s each on 16 vCPUs (AMD EPYC, Intel Xeon).", "r²SCAN response to a field in VASP, with no result: 44 s on 16 vCPUs (Intel Xeon)."]}